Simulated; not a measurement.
{"formula": "BaSrCu2Se2F2", "space_group": "P4mm", "property": "doping limits", "method": {"name": "r²SCAN supercells of the charged native defects, at one k-point, corrected for their size, and set against HSE06's band edges", "program": "VASP 6.6.1, with our DFT code for the band edges and the permittivity, and pydefect 0.10.1 for the correction", "known_error": "Where two crystals' limits differed by 0.75 eV or more, the one with the lower value had reached the higher measured carrier density in 26 of 26 p-type pairs, mostly against three oxides, and 36 of 47 n-type ones, and in wide gaps the limits can be too hopeful by 0.7 eV or more."}, "notes": ["A limit is the Fermi level at which the first of these native defects costs nothing, and says nothing of whether a dopant dissolves or is shallow. The growth may be as rich in F as the element is at 0 K, and isn't limited by the hot gas.", "The remaining notes are on the crystal's structure and ground state.", "r²SCAN puts Cu's and Ag's filled d levels too high, so such a compound's gap is typically 0.6 to 1.1 eV too narrow, and can close."], "structure": {"cell": {"a": 4.134, "c": 9.022}, "sites": [["Ba", "1a", 0, 0, 0], ["Sr", "1b", 0.5, 0.5, 0.3323], ["Cu", "2c", 0.5, 0, 0.659], ["Se", "1a", 0, 0, 0.501], ["Se", "1b", 0.5, 0.5, 0.8199], ["F", "2c", 0.5, 0, 0.1803]], "relaxed_in": "r²SCAN", "starting_structure": "a calculated one from the Open Quantum Materials Database"}, "values": {"host_band_gap_eV": 2.53, "p_type_limit_above_valence_band_eV": null, "n_type_limit_below_conduction_band_eV": 1.76, "growth_for_these_limits": "the best for each doping"}, "ground_state": {"method": "r²SCAN", "program": "our DFT code", "energy_above_hull_meV_per_atom": 6, "magnetic_order": "none"}, "notes_on_the_results": {"notes": ["The limits are from vacancies of Ba, Sr, Cu, Se and F; interstitial Ba, Sr, Cu, Se and F; the antisites F on Se, F on Ba, F on Sr, F on Cu, Se on Ba, Se on Sr, Se on Cu, Ba on F, Ba on Se, Ba on Cu, Sr on F, Sr on Se, Sr on Cu, Cu on F, Cu on Se, Se on F, Cu on Ba and Cu on Sr. Net charges are in brackets, with any spin. With its electrons paired, each is taken at its usual charges, or, if it has none, at growing charges of both signs, up to one that is too great for it, and beyond 4 only as far as its ions' full charges lead. Unpaired electrons are tried where one of those states has a level for them. A listed state needn't be the defect's stable one anywhere in the gap, and at a high charge may include carriers that the host traps beside it. The supercell has 64 atoms, and its images lie 11.7 Å apart. There, at one mean-value k-point, away from Γ, VASP relaxed 168 defect structures with PBEsol, and then, with r²SCAN, each defect's best at each charge that it held. A relaxation stops, often at its first step in the second functional, once it is predicted to gain under 4 meV more in the first or 8 meV in the second, and that gain is counted. One that runs out of steps may have up to 50 meV left. The size correction (after Kumagai and Oba) uses a static permittivity of 11.9 to 13.1 by axis.", "Aligned by the mean electrostatic potential, HSE06's valence-band top lies 0.63 eV below r²SCAN's, and its conduction-band bottom 0.09 eV above r²SCAN's, whose gap is 1.80 eV with the supercell's settings. HSE06 can make a gap this wide too narrow, and both limits too hopeful. In our tests the limits were up to 0.7 eV too hopeful in main-group oxides and nitrides, and the gaps fell shortest in salts, while those of titanates and a tantalate were about right. The chemical potentials are bounded by the crystal's competing phases, calculated in our DFT code with r²SCAN at 0 K. Any lower form of its own formula is ignored. These energies put the crystal 6 meV per atom above its competing phases of other formulas, which is within the functional's error, so it is taken as level with them, which narrows the chemical potentials' range or fixes them.", "p-type limit: not settled, since the atoms didn't settle around one form of Cu on F (2+), which might pin first. The structures that did settle put it at −0.78 eV or more, counted from the valence-band top into the gap. Only with the Fermi level at that value would the Se vacancy (2+) cost nothing. This is with chemical potentials, counted from the elements at 0 K, of −4.45 eV for Ba, −4.47 eV for Sr, −0.09 eV for Cu, −0.34 eV for Se and −4.12 eV for F, in equilibrium with solid BaCuSeF from the Materials Project, solid SrCuSeF from the Materials Project, solid Cu₃Se₂ from the Materials Project, solid SrF₂ from the Materials Project and solid BaCuSe₂ (structure by analogy). The limit depends on how stable solid BaCuSe₂ really is, for which only a predicted structure was used.", "In that growth, with the Fermi level at the valence-band top, the formation energies, in the order in which the donors would pin it, are 1.55 eV for the Se vacancy (2+), 0.89 eV for the F vacancy (+), 1.07 eV for F on Se (+), 5.86 eV for Ba on Se (4+), 5.91 eV for Sr on Se (4+), 3.02 eV for Cu on F (2+), 5.98 eV for Sr on F (3+), 2.01 eV for Se on Cu (+), 2.05 eV for interstitial Cu (+), 6.23 eV for Ba on F (3+), 6.46 eV for Ba on Se (3+, spin 1/2), 2.17 eV for Cu on Se (+), 5.09 eV for interstitial Sr (2+), 5.16 eV for interstitial Ba (2+), 2.83 eV for Sr on Cu (+), 5.69 eV for Sr on Se (2+), 6.72 eV for Ba on Se (2+), 7.26 eV for Sr on F (2+, spin 1/2), 3.82 eV for Cu on F (+, spin 1/2), 7.84 eV for Ba on F (2+, spin 1/2), 4.01 eV for Ba on Cu (+), 6.77 eV for interstitial Ba (+, spin 1/2), 7.28 eV for Sr on Se (+, spin 1/2), 8.43 eV for Ba on Se (+, spin 1/2), 9.13 eV for Sr on F (+) and 10.17 eV for Ba on F (+). Where a defect costs more at a greater charge, by these energies it never takes that charge with the Fermi level in the gap. Around the Se vacancy (2+), its 4 nearest Cu (at first 2.51 Å away) move about 0.6 Å outwards.", "n-type limit: 1.76 eV, counted from the conduction-band bottom into the gap. With the Fermi level there, the Cu vacancy (−) costs nothing. This is with chemical potentials, counted from the elements at 0 K, of −4.30 eV for Ba, −4.32 eV for Sr, 0.00 eV for Cu, −0.48 eV for Se and −4.23 eV for F, in equilibrium with elemental Cu, solid BaCuSeF from the Materials Project, solid SrCuSeF from the Materials Project, solid Cu₃Se₂ from the Materials Project and solid BaSe from the Materials Project.", "In that growth, with the Fermi level at the conduction-band bottom, the formation energies, in the order in which the acceptors would pin it, are −1.76 eV for the Cu vacancy (−), −2.74 eV for the Ba vacancy (2−), −2.27 eV for the Sr vacancy (2−), −2.86 eV for F on Ba (3−), −2.46 eV for F on Sr (3−), −0.74 eV for interstitial F (−), −2.10 eV for Se on Ba (3−, spin 1/2), −2.69 eV for Se on Ba (4−), −2.35 eV for Se on Sr (4−), −1.12 eV for Se on Ba (2−), −1.34 eV for Se on Sr (3−, spin 1/2), −0.43 eV for Cu on Ba (−), −0.76 eV for F on Cu (2−), −0.62 eV for Se on Sr (2−), −1.51 eV for Se on Sr (5−, spin 1/2), −0.54 eV for Cu on Ba (2−, spin 1/2), −0.19 eV for Cu on Sr (2−, spin 1/2), 0.00 eV for Cu on Sr (−), 1.09 eV for interstitial Se (2−), 2.97 eV for Cu on Se (3−), 2.12 eV for the Se vacancy (2−), 1.18 eV for Se on F (−), 1.24 eV for F on Cu (−, spin 1/2), 2.63 eV for Cu on Se (2−, spin 1/2), 1.73 eV for interstitial Se (−, spin 1/2), 2.22 eV for the Se vacancy (−, spin 1/2), 2.47 eV for Cu on Se (−), 2.85 eV for the F vacancy (−), 11.83 eV for Sr on Se (4−), 11.93 eV for Ba on Se (4−), 10.79 eV for Sr on Se (3−, spin 1/2), 11.26 eV for Ba on Se (3−, spin 1/2), 12.11 eV for Ba on F (3−), 8.97 eV for Sr on Se (2−), 10.25 eV for Ba on Se (2−), 11.39 eV for Ba on F (2−, spin 1/2), 8.83 eV for Sr on Se (−, spin 1/2) and 10.10 eV for Ba on Se (−, spin 1/2). Where a defect costs more at a greater charge, by these energies it never takes that charge with the Fermi level in the gap. For Ba on F (−) there is only a rough estimate from PBEsol, by which it would pin the Fermi level later. Around the Cu vacancy (−), its 4 nearest Se (at first 2.52 Å away) move about 0.05 Å outwards, and its 4 nearest Cu (at first 2.92 Å away) move by under 0.05 Å on average.", "The Se vacancy (+), interstitial F (+), F on Ba (+), F on Sr (+), F on Cu (2+), F on Cu (+), Se on Ba (2+), Se on Ba (+), Se on Sr (2+), Se on Sr (+), Se on Cu (3+), Se on Cu (2+), Sr on Se (3+), Cu on F (4+), Cu on F (3+), Cu on Se (3+), Cu on Se (2+), F on Ba (−) and F on Sr (−) are left out, since each doesn't hold that charge here, and takes electrons from the valence band or from distant atoms. F on Cu (4−), F on Cu (3−), Sr on F (−), Cu on F (2−) and Cu on F (−) are left out, since each doesn't hold that charge here, and gives electrons to the conduction band or to distant atoms. Whether a defect holds a charge was tested only in PBEsol or r²SCAN, so a state that is left out might be held with the Fermi level between r²SCAN's band edge and HSE06's. A hole or an electron in a wide orbital that is made of a band's own states is taken to move with that band's edge from r²SCAN to HSE06. The formation energies above include that change, which is 0.18 eV for Ba on F (+), 0.18 eV for the F vacancy (−), 0.63 eV for F on Cu (−, spin 1/2), 0.18 eV for Ba on F (3−), 0.18 eV for Sr on Se (4−) and 0.09 eV for Sr on Se (3−, spin 1/2)."]}, "run_times": {"this_property": ["Our DFT code, r²SCAN single point (8 atoms, 64 k-points): 7 s on 4 vCPUs (Intel Xeon).", "Our DFT code, HSE06 single point (8 atoms, 64 k-points): 15 s on 16 vCPUs (AMD EPYC).", "Our DFT code, r²SCAN single point with band energies (8 atoms, 128 k-points, bands at 4 k-points): 12 s on 4 vCPUs (Intel Xeon).", "Our DFT code, r²SCAN DFPT Γ-point phonons, permittivity and Born charges with their ground state (8 atoms, 100 k-points, further k-points of its own for the field's response): 36 s on 16 vCPUs (AMD EPYC).", "pydefect, finite-size charge corrections, 232 runs: 1 to 4 s each on 4 vCPUs, summing to 7.1 min.", "Its runs, timed or not, include those on the perfect crystal, and any on an element, but not those behind its hull of competing phases."]}}